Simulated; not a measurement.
{"formula": "Sc4P3Se", "space_group": "Cmmm", "property": "optical response and colour of a metal", "method": {"name": "r²SCAN", "program": "dft", "known_error": "In our tests on 21 metals, its reflectance near 633 nm missed the measured one by 4 percentage points in the median, but by 19 to 28 in copper, TiN and AuAl₂, and in an earlier test by 38 in VN."}, "notes": ["The spectrum is that of independent particles, without local fields or spin–orbit coupling. The free electrons' damping isn't calculated, but taken as 0.1 eV. The transitions between bands are smeared by 0.1 eV, and their lifetimes, which would smooth peaks and dips, are left out.", "A reflectance is a flat surface's at normal incidence, and the colour is that of its mirror reflection in daylight. They and ε are means over polarisations. The film is free-standing and has that mean ε, and the sunlight is AM1.5G. The sphere is far smaller than the wavelength, and a value for a range is a mean over photon energy.", "The lowest plasmon is taken as the first energy at which ε₁ rises through zero with an ε₂ under 2, or under 5 if that zero is sharp. The strongest peak of energy loss can lie far higher."], "values": {"unscreened_plasma_energy_of_free_electrons_eV": 3.98, "least_unscreened_plasma_energy_over_polarisations_eV": 3.9, "polarisation_of_plasmon_and_onset": "none, as they are those of the mean ε", "lowest_plasmon_eV": 1.01, "interband_onset_eV": null, "width_of_clear_window_above_plasmon_eV": 0.0, "reflectance_percent": {"450 nm": 38, "550 nm": 36, "633 nm": 34, "650 nm": 34}, "permittivity_at_633_nm": {"ε1": 8.5, "ε2": 8.4}, "interband_ε2": {"0.5 eV": 2.3, "0.75 eV": 0.6, "1 eV": 1.7, "1.25 eV": 4.1, "1.5 eV": 7.2, "2 eV": 8.3, "3 eV": 11, "5 eV": 9.4}, "colour_CIELAB": {"L*": 66, "a*": -1, "b*": -3, "C*": 3}, "sunlight_absorbed_by_an_opaque_piece_percent": 61, "daylight_through_a_10_nm_film_percent": 40, "width_of_hyperbolic_range_eV": 0.0, "absorption_of_a_small_sphere_in_water_um2_per_um3": {"400 to 700 nm": 12, "700 to 1350 nm": 8.9}, "mean_interband_ε2_from_800_to_2500_nm": 2.9}, "structure": {"cell": {"a": 7.578, "b": 10.694, "c": 3.778}, "sites": [["Sc", "4g", 0.2624, 0, 0], ["Sc", "4j", 0, 0.2554, 0.5], ["P", "2c", 0.5, 0, 0.5], ["P", "4e", 0.25, 0.25, 0], ["Se", "2d", 0, 0, 0.5]], "relaxed_in": "r²SCAN", "starting_structure": "a calculated one from the Alexandria database"}, "ground_state": {"method": "r²SCAN", "program": "dft", "energy_above_hull_meV_per_atom": 8, "magnetic_order": "none"}, "notes_on_the_results": {"notes": ["The free electrons' plasma energy is 3.98 eV (3.9 along a, 4.0 along b and 4.1 along c). With the transitions between bands, the lowest plasmon lies at 1.01 eV, where the mean ε₁ rises through zero and ε₂, with the free electrons' part, is 3.3. With such a loss a zero counts only if its width is under a fifth of its energy, and this one's width is 0.19 eV, which depends on the assumed damping. By axis, the lowest plasmons are: 0.98 eV along a, none under 8 eV (a zero at 1.06 eV is too damped) along b and 1.01 eV along c.", "Up to 8 eV, the mean ε₂ of the transitions between bands has local peaks of 12 at 2.9 eV and 6.5 at 7.3 eV. It is already over 1 at 0.3 eV, the lowest energy that is looked at, so no onset is given. But it falls under 1 higher up. Counting only energies below 5 eV, it stays there longest from 0.63 eV, and that stretch ends at 0.92 eV. It is over 1 at the plasmon, so no clear window, in which it would stay under 1, opens there.", "Between 0.5 and 5 eV, a small sphere of it in water absorbs with its most prominent peak at 0.92 eV, where its cross-section for each volume is 31 μm² per μm³ and ε is −2.7 + 2.6i for the polarisation that absorbs most. By 5 eV that cross-section has risen further, to 45. The sphere's plasmon needs ε₁ near −3.5 and a small ε₂.", "From 6.30 eV to 6.66 eV, ε₁ is negative for one polarisation and positive for another, and that is the widest of several such stretches. But to count as hyperbolic it has to be larger in size than ε₂ in both, and no such range is 0.05 eV wide. Within that stretch it comes nearest at 6.57 eV, where ε is 0.58 + 5.5i along a, 0.11 + 5.5i along b and −0.53 + 4.9i along c."]}, "run_times": {"this_property": ["r²SCAN single point with independent-particle optics (8 atoms, 384 k-points, 192-point k-mesh for the optics, 104 bands, k·p interpolation between the k-points): 73 s on 4 vCPUs (AMD EPYC)."]}}